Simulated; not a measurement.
{"formula": "MgB2", "space_group": "P6/mmm", "property": "the elastic constants, and the bulk, shear and Young's moduli, in a hybrid", "method": {"name": "small strains in a hybrid, starting from the crystal as relaxed in r²SCAN0", "program": "dft", "run_in": "r²SCAN0", "as_run": ["The DFT code strained the relaxed crystal in r²SCAN0. Its stresses are corrected for a coarse k-mesh by runs of r²SCAN. r²SCAN has next to no gap there, so that correction is rough. With unscreened exchange a metal's shear constants may be further off."], "in_general": "The crystal is strained slightly along each independent direction, in the hybrid that relaxed it and its own magnetic order. Each cell's atoms are relaxed on a coarse k-mesh, and r²SCAN's change of stress on a fine one corrects for that, except in a magnetic or correlated insulator, or where a strain nearly closes r²SCAN's gap. The moduli are Hill's means at 0 K. The DFT code relaxes the crystal and each strained cell's atoms, and gives the stresses. Our own scripts combine them and fit the constants."}, "caution": "Some of these results are doubtful; see the notes after them.", "structure": {"cell": {"a": 3.07, "c": 3.485}, "sites": [["Mg", "1a", 0, 0, 0], ["B", "2d", "1/3", "2/3", 0.5]], "relaxed_in": "r²SCAN0", "starting_structure": "a measured one from the Crystallography Open Database"}, "values": {"bulk_modulus_in_GPa": 155, "shear_modulus_in_GPa": 133, "Young's_modulus_in_GPa": 310}, "notes_on_the_results": {"notes": ["The DFT code strained the relaxed crystal in r²SCAN0. Its stresses are corrected for a coarse k-mesh by runs of r²SCAN. r²SCAN has next to no gap there, so that correction is rough. With unscreened exchange a metal's shear constants may be further off.", "Elastic constants in GPa (atoms relaxed under strains of about 2%, x along a and y in the plane of a and b): C₁₁ = 449, C₁₂ = 61.1, C₁₃ = 25.6, C₃₃ = 305, C₄₄ = 81.1.", "A polycrystal, by Hill's mean: bulk modulus 155 GPa, shear modulus 133 GPa, Young's modulus 310 GPa, Poisson's ratio 0.17.", "With 1,210 k-points on the coarse mesh in place of 900, the bulk and shear moduli are 155 and 125 GPa, and single strains' stiffnesses move by up to 26%.", "Held at the hybrid's lattice and not its own, and with its atoms relaxed, r²SCAN gives a bulk modulus of 156 GPa and a shear modulus of 131 GPa."], "on_the_method": {"caveats": ["With 1,210 k-points on the coarse mesh in place of 900, the bulk and shear moduli are 155 and 125 GPa, and single strains' stiffnesses move by up to 26%."]}}, "run_times": {"this_calculation": ["r²SCAN relaxation in a fixed cell for the elastic constants, 5 runs (3 atoms, 12,096 k-points): from 2 s (1 step) to 34 s (5 steps) on 16 vCPUs, summing to 72 s.", "r²SCAN0 relaxation in a fixed cell for the elastic constants, 4 runs (3 atoms, 900 k-points): from 14 s (1 step) to 3.0 min (6 steps) on 16 vCPUs (AMD EPYC), summing to 4.5 min.", "r²SCAN single point for the elastic constants, 10 runs (3 atoms): from 2 s (900 k-points) to 5 s (12,096 k-points) on 4 vCPUs (Intel Xeon), summing to 32 s.", "r²SCAN single point for the elastic constants, 2 runs (3 atoms, 12,096 k-points): 6 to 9 s each on 16 vCPUs (AMD EPYC).", "r²SCAN0 single point for the elastic constants, 4 runs (3 atoms, 1,210 k-points): 17 to 40 s each on 16 vCPUs, summing to 2.0 min.", "Together these used 2.1 vCPU-hours."]}}